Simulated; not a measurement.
{"material": "amorphous SiO₂/largely crystalline HfO₂ with an oxide layer of 75% Rb and 25% Ge", "family": "dipole layers between amorphous silica and largely crystalline hafnia", "design": {"dopant": "Rb", "codopant": "Ge", "share": 25}, "added_cations_1e14_per_cm2": {"Ge": 1.81, "Rb": 5.44}, "method": "Learned potentials made this structure. NEP89 quenched the two films, and PET-MAD relaxed them, and then, with every mass set to 25 u, melted the middle of the stack at 5000 K, held it at 3200 K for 4.5 ps, cooled it to 1400 K in 9 ps and then to 100 K, and relaxed it. r²SCAN at 500 eV (PAW, Γ point, dipole correction) then relaxed it for up to 12 steps, towards 0.12 eV/Å. Atoms tagged 0 stayed where the potentials put them, and those tagged 2 moved as one body. The undoped stacks' and crystalline oxides' values were calculated beforehand in the DFT code, with the same PAW files. A threshold shift is the vacuum step of a blank, which is the same stack with a layer of HfO₂, less this stack's.", "check_against_measurements": "This method missed its check: for six elements, differences between mean shifts were 0.32 V off, where 0.25 was allowed and predicting no change gives 0.44. That supports a large change's direction, and not its size. The other quantities are unchecked. No measured shift was compared for Ge. No measured shift was compared for Rb.", "limits": "There is no silicon channel, gate metal or fixed charge, and the layer was put at the interface by hand. The potentials have no explicit long-range electrostatics. PET-MAD's energies favour large dipoles more than r²SCAN's do, so it probably exaggerates differences between layers. The slab's free faces can set its gap. The melt's height is fixed by an assumed volume for each oxide, which the added thickness mostly repeats.", "note": "This is one small glass. Its step scatters from glass to glass by 0.6 to 1.2 V, depending on the layer, so only the mean of many is a prediction. A state's shares are as the DFT code divides it among the atoms, and another division would give other shares.", "zero_of_the_shifts": "The blank only adds HfO₂ to HfO₂, which should shift nothing, yet its vacuum step lies 0.26 ± 0.05 V from that of the stack with no layer, for an unknown cause. So the zero of these shifts is unsure by about that much, and those from the blank were mostly more negative than the measured ones.", "threshold_shift_of_all_cells_V": {"mean": -1.638, "standard_error": 0.102, "cells": 123, "mean_from_the_stack_with_no_layer": -1.373}, "r2SCAN": {"vacuum_step_hafnia_less_silica_eV": 0.171, "slab_gap_eV": 2.676, "highest_filled_state_shares": {"Si": 0.0, "O": 0.95, "Hf": 0.05, "Rb": 0.0, "Ge": 0.0}, "lowest_empty_state_shares": {"Si": 0.35, "O": 0.54, "Hf": 0.0, "Rb": 0.04, "Ge": 0.08}, "threshold_shift_V": -2.253, "largest_force_left_eV_per_angstrom": 0.078, "dopants": {"Ge": {"effective_coordination_number": 3.94, "oxygen_bond_angstrom": 1.771, "share_of_its_oxygens_on_Si": 0.62, "share_of_its_oxygens_on_Hf": 0.38}, "Rb": {"effective_coordination_number": 5.55, "oxygen_bond_angstrom": 2.921, "share_of_its_oxygens_on_Si": 0.7, "share_of_its_oxygens_on_Hf": 0.42}}, "Si_O_Si_bridges": 42, "oxygens_on_one_Si": 12, "O_O_bonds": 0}, "structure_from_the_learned_potentials": {"cell_angstrom": [10.5, 10.5, 29.0], "elements": "Si Si Si O O Si O Si O O O O O Si O Si O Si O O O Si O O Si O O O O O Si Si Si O Si Si O Si O O O O Si O Si O O O O O Si Si O O O Si Si O O O Si O O Si O O O O O O O O Hf O O O Hf O O O O O O O O O O O Hf Hf O O O O Hf O Hf Hf Hf Hf Hf O O O O Hf O Hf O Hf Hf O O O O Hf O O Hf O Hf Hf Hf O O Hf Hf O Hf Hf O O O O Hf O O O O O O O O O O O Rb Rb Rb Rb O O O Rb O O Ge Ge Rb", "tags": "100000100111101010100010000011111100110000011010001111111110111101101000122212212212222111111221112121211212122211211122211221112212212111221221111111111111111", "positions_angstrom": [[4.496, 9.519, 12.237], [4.351, 6.326, 8.634], [2.448, 8.462, 7.785], [2.838, 4.144, 5.945], [7.627, 9.33, 5.088], [5.653, 1.527, 7.535], [5.312, 0.595, 8.792], [7.677, 0.293, 5.782], [6.146, 0.677, 6.215], [3.03, 5.546, 12.668], [6.335, 6.51, 14.744], [4.054, 6.193, 10.216], [4.719, 8.136, 13.076], [7.079, 5.138, 5.888], [8.277, 0.073, 13.772], [1.261, 4.443, 6.195], [2.094, 3.761, 9.996], [0.442, 7.311, 6.136], [4.278, 9.442, 10.624], [1.574, 8.473, 6.402], [0.241, 3.421, 5.394], [9.214, 2.897, 5.71], [2.459, 2.871, 18.182], [8.537, 1.519, 5.051], [8.112, 7.9, 5.718], [5.745, 7.101, 8.476], [7.882, 7.853, 7.338], [10.353, 6.924, 7.587], [9.948, 3.601, 10.028], [8.487, 9.829, 11.302], [10.421, 7.135, 9.129], [9.523, 0.54, 10.871], [6.034, 7.111, 13.264], [0.599, 5.938, 9.965], [7.291, 6.694, 8.328], [4.309, 4.074, 6.624], [7.294, 8.109, 12.887], [7.5, 9.693, 12.59], [3.362, 9.729, 8.133], [4.557, 2.524, 6.936], [8.149, 4.062, 5.326], [8.451, 0.153, 7.2], [8.473, 1.536, 8.068], [0.614, 0.115, 10.958], [3.977, 0.011, 9.433], [7.405, 5.312, 7.479], [1.213, 8.302, 9.036], [3.285, 7.091, 7.7], [7.002, 2.208, 8.138], [9.685, 7.836, 5.283], [9.478, 1.198, 13.545], [2.689, 2.864, 16.534], [8.604, 6.83, 9.458], [4.349, 3.698, 11.215], [1.237, 2.839, 15.761], [10.079, 2.775, 15.955], [3.029, 2.794, 10.832], [9.052, 1.07, 9.472], [2.227, 2.267, 12.191], [4.376, 4.826, 8.058], [4.175, 5.358, 11.633], [5.701, 5.863, 12.246], [3.262, 1.33, 10.084], [0.662, 4.342, 9.409], [0.984, 4.418, 7.815], [9.262, 1.686, 12.004], [3.08, 10.168, 12.8], [9.368, 2.627, 7.308], [0.468, 0.478, 13.604], [7.318, 6.586, 5.153], [1.026, 5.926, 5.557], [5.529, 4.662, 5.698], [1.328, 9.841, 19.825], [3.777, 6.405, 22.126], [6.265, 1.159, 23.885], [3.778, 9.904, 22.128], [6.506, 2.894, 19.8], [6.307, 6.405, 21.929], [1.06, 6.401, 21.95], [5.137, 4.596, 20.3], [6.264, 4.656, 23.883], [3.465, 1.151, 23.946], [5.15, 1.164, 20.282], [8.704, 8.153, 23.949], [1.019, 4.652, 23.906], [6.264, 8.162, 23.879], [9.034, 2.898, 22.134], [7.688, 4.7, 19.921], [6.574, 9.951, 19.816], [3.957, 8.144, 18.591], [5.172, 8.188, 20.254], [10.384, 4.681, 20.247], [2.722, 9.816, 18.231], [6.306, 9.912, 21.925], [2.316, 6.402, 23.529], [7.305, 5.885, 17.624], [1.184, 6.45, 19.748], [9.108, 4.596, 18.402], [10.152, 1.15, 22.429], [9.132, 1.202, 18.613], [7.557, 9.903, 23.513], [5.243, 8.003, 16.688], [1.061, 9.903, 21.948], [5.043, 2.91, 18.369], [4.977, 6.299, 18.507], [2.316, 2.901, 23.529], [10.111, 6.451, 18.316], [10.149, 4.65, 22.431], [5.187, 10.025, 18.372], [7.557, 6.403, 23.516], [2.316, 9.902, 23.53], [9.034, 9.901, 22.132], [7.638, 7.999, 19.674], [2.422, 1.149, 20.009], [6.309, 2.901, 21.926], [1.225, 2.918, 19.882], [2.385, 4.672, 19.994], [10.377, 2.957, 18.423], [7.557, 2.899, 23.515], [3.464, 8.152, 23.945], [4.896, 4.655, 22.41], [3.789, 4.688, 18.569], [6.476, 6.298, 19.813], [1.061, 2.896, 21.947], [3.78, 2.904, 22.13], [9.136, 8.316, 18.364], [3.873, 1.1, 18.587], [7.939, 10.07, 18.272], [4.894, 8.156, 22.407], [4.897, 1.154, 22.409], [2.443, 8.114, 20.072], [1.02, 8.154, 23.906], [8.703, 4.649, 23.947], [10.397, 8.177, 20.248], [10.15, 8.152, 22.431], [7.669, 1.19, 20.135], [10.409, 1.137, 20.272], [10.473, 9.86, 18.284], [1.021, 1.154, 23.906], [8.707, 1.149, 23.948], [7.838, 2.828, 18.216], [9.034, 6.402, 22.137], [3.463, 4.654, 23.944], [9.489, 2.566, 14.37], [9.426, 4.184, 16.36], [5.952, 10.302, 12.469], [7.405, 3.887, 10.527], [3.132, 6.58, 15.179], [1.405, 10.072, 15.959], [6.43, 3.708, 15.885], [9.593, 1.352, 16.547], [3.53, 1.485, 16.417], [2.55, 6.499, 18.135], [0.447, 4.599, 12.698], [3.531, 4.242, 16.422], [8.225, 8.097, 16.488], [6.753, 7.148, 16.468], [1.661, 0.615, 12.298], [6.452, 10.498, 15.998]]}, "structure_after_r2SCAN": {"cell_angstrom": [10.5, 10.5, 29.0], "elements": "Si Si Si O O Si O Si O O O O O Si O Si O Si O O O Si O O Si O O O O O Si Si Si O Si Si O Si O O O O Si O Si O O O O O Si Si O O O Si Si O O O Si O O Si O O O O O O O O Hf O O O Hf O O O O O O O O O O O Hf Hf O O O O Hf O Hf Hf Hf Hf Hf O O O O Hf O Hf O Hf Hf O O O O Hf O O Hf O Hf Hf Hf O O Hf Hf O Hf Hf O O O O Hf O O O O O O O O O O O Rb Rb Rb Rb O O O Rb O O Ge Ge Rb", "tags": "100000100111101010100010000011111100110000011010001111111110111101101000122212212212222111111221112121211212122211211122211221112212212111221221111111111111111", "positions_angstrom": [[4.217, 9.53, 12.264], [4.351, 6.326, 8.634], [2.448, 8.462, 7.785], [2.838, 4.144, 5.945], [7.627, 9.33, 5.088], [5.653, 1.527, 7.535], [5.257, 0.643, 8.815], [7.677, 0.293, 5.782], [6.146, 0.677, 6.215], [2.809, 5.515, 12.599], [5.812, 6.54, 14.796], [3.988, 6.17, 10.194], [4.394, 8.103, 13.01], [7.079, 5.138, 5.888], [8.015, 0.037, 13.794], [1.261, 4.443, 6.195], [1.923, 3.734, 10.028], [0.442, 7.311, 6.136], [4.113, 9.499, 10.639], [1.574, 8.473, 6.402], [0.241, 3.421, 5.394], [9.214, 2.897, 5.71], [1.592, 2.987, 18.255], [8.537, 1.519, 5.051], [8.112, 7.9, 5.718], [5.745, 7.101, 8.476], [7.882, 7.853, 7.338], [10.353, 6.924, 7.587], [9.766, 3.655, 9.916], [8.14, 9.827, 11.314], [10.403, 7.146, 9.129], [9.258, 0.477, 10.93], [5.692, 7.102, 13.295], [0.545, 5.937, 9.963], [7.291, 6.694, 8.328], [4.309, 4.074, 6.624], [6.985, 8.086, 12.951], [7.199, 9.67, 12.647], [3.362, 9.729, 8.133], [4.557, 2.524, 6.936], [8.149, 4.062, 5.326], [8.451, 0.153, 7.2], [8.473, 1.536, 8.068], [0.327, 0.01, 11.126], [3.902, 0.058, 9.432], [7.405, 5.312, 7.479], [1.207, 8.3, 9.032], [3.285, 7.091, 7.7], [7.002, 2.208, 8.138], [9.685, 7.836, 5.283], [9.103, 1.27, 13.576], [1.838, 2.962, 16.616], [8.602, 6.872, 9.446], [4.184, 3.666, 11.228], [0.389, 2.976, 15.859], [9.236, 2.868, 16.023], [2.864, 2.767, 10.844], [9.0, 1.016, 9.476], [2.037, 2.232, 12.176], [4.376, 4.826, 8.058], [4.003, 5.328, 11.62], [5.49, 5.832, 12.273], [3.13, 1.362, 10.02], [0.549, 4.356, 9.39], [0.984, 4.418, 7.815], [8.958, 1.676, 11.997], [2.799, 10.162, 12.82], [9.368, 2.627, 7.308], [0.17, 0.711, 13.707], [7.318, 6.586, 5.153], [1.026, 5.926, 5.557], [5.529, 4.662, 5.698], [0.438, 9.949, 19.905], [2.86, 6.499, 22.19], [5.347, 1.253, 23.949], [2.86, 9.999, 22.192], [5.61, 2.987, 19.867], [5.389, 6.5, 21.992], [0.142, 6.495, 22.013], [4.232, 4.7, 20.349], [5.346, 4.75, 23.946], [2.548, 1.245, 24.01], [4.249, 1.241, 20.328], [7.787, 8.247, 24.012], [0.102, 4.746, 23.969], [5.347, 8.256, 23.942], [8.116, 2.992, 22.198], [6.796, 4.789, 19.992], [5.661, 10.043, 19.878], [3.05, 8.228, 18.681], [4.263, 8.288, 20.315], [9.48, 4.765, 20.293], [1.822, 9.902, 18.3], [5.389, 10.006, 21.988], [1.399, 6.496, 23.593], [6.481, 5.959, 17.704], [0.291, 6.529, 19.817], [8.217, 4.69, 18.46], [9.234, 1.244, 22.493], [8.234, 1.3, 18.683], [6.64, 9.997, 23.577], [4.504, 8.059, 16.652], [0.144, 9.997, 22.012], [4.164, 2.999, 18.43], [4.112, 6.409, 18.541], [1.398, 2.995, 23.592], [9.244, 6.543, 18.38], [9.231, 4.744, 22.495], [4.3, 10.097, 18.398], [6.64, 6.497, 23.58], [1.398, 9.996, 23.593], [8.116, 9.995, 22.196], [6.734, 8.085, 19.754], [1.526, 1.249, 20.058], [5.391, 2.995, 21.99], [0.326, 3.016, 19.942], [1.49, 4.771, 20.059], [9.501, 3.04, 18.453], [6.639, 2.993, 23.579], [2.547, 8.246, 24.009], [3.978, 4.749, 22.473], [2.905, 4.796, 18.64], [5.585, 6.385, 19.887], [0.144, 2.99, 22.01], [2.862, 2.998, 22.194], [8.264, 8.413, 18.494], [2.984, 1.178, 18.638], [7.05, 10.152, 18.356], [3.977, 8.25, 22.471], [3.979, 1.249, 22.473], [1.552, 8.206, 20.138], [0.103, 8.248, 23.97], [7.786, 4.743, 24.01], [9.502, 8.27, 20.314], [9.232, 8.247, 22.495], [6.769, 1.284, 20.194], [9.507, 1.247, 20.334], [9.578, 9.973, 18.38], [0.103, 1.248, 23.97], [7.789, 1.243, 24.011], [6.95, 2.924, 18.286], [8.117, 6.496, 22.2], [2.546, 4.748, 24.008], [8.86, 2.63, 14.358], [8.514, 4.25, 16.395], [5.661, 10.305, 12.567], [7.268, 3.831, 10.687], [2.567, 6.661, 15.134], [0.412, 9.995, 16.091], [5.56, 3.751, 15.964], [8.692, 1.45, 16.58], [2.636, 1.562, 16.487], [1.67, 6.592, 18.204], [0.259, 4.528, 12.76], [2.682, 4.335, 16.474], [7.476, 8.189, 16.566], [6.02, 7.22, 16.525], [1.376, 0.633, 12.41], [5.738, 10.552, 16.023]]}, "run_times": ["melt and quench of 2 cells with the learned potential PET-MAD, 64 runs (159 atoms): 2,054 to 6,371 s each on 4 vCPUs (AMD EPYC, Intel Xeon).", "r²SCAN relaxation, 125 runs (159 atoms): 105 to 773 s each on 16 vCPUs (AMD EPYC, Intel Xeon).", "HSE06 single point, 4 runs (159 atoms): 440 to 1,208 s each on 16 vCPUs (AMD EPYC, Intel Xeon)."]}